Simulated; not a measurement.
{"formula": "BaAcCrO4", "space_group": "I4mm", "property": "relaxed structure and formation energy", "method": {"name": "r²SCAN+U (U = 1 eV on Cr)", "program": "dft", "known_error": "On oxides and halides with a U in our tests, it missed measured formation enthalpies by 0.03 eV per atom and volumes by 1% on average."}, "notes": ["A learned potential took the relaxation's first steps, and DFT finished it. No distortion of lower symmetry was looked for, except any that an order of spins or orbitals brings, so the crystal may be unstable against one.", "The values with spin–orbit coupling rest on a further run, with no atom moved and the spins started along c. All the others leave it out.", "The hull is built from a list of measured and predicted phases of these elements, in the same method. Most of those were relaxed by a learned potential and then loosely by DFT, which in a few left the potential's cell as it was.", "The energies of the metals with a U, and of O₂, F₂ and Cl₂, each have a shift that is fitted to measured formation enthalpies.", "A label such as O1 counts that element's sites, in the structure's order.", "The formation energy is relative to bcc Ba, Cr's fitted energy, fcc Ac and O₂'s fitted energy.", "Our list of phases has no other structure of this formula, so none was compared.", "Actinium has no stable isotope, so this crystal is radioactive.", "Its gap is called direct or indirect in the zone of the magnetic cell, which is twice as large as the crystal's primitive cell and folds its bands.", "In our tests on oxides, the gap in r²SCAN with a U missed measured ones by 0.5 eV on average, and was about as often too wide as too narrow.", "r²SCAN+U can choose the wrong magnetic order, or give one to a crystal that really has none."], "values": {"formation_energy_eV_per_atom": -3.104, "energy_above_hull_meV_per_atom": 0, "band_gap_eV": 2.75, "gap_is_direct": true, "least_direct_gap_eV": 2.75, "density_g_per_cm3": 7.77, "volume_Å3_per_atom": 14.66, "magnetic_order": "antiferromagnetic", "kind_of_order_is_decided_in_this_method": true, "net_moment_μB_per_formula_unit": 0.0, "formation_energy_with_spin_orbit_eV_per_atom": -3.102, "band_gap_with_spin_orbit_eV": 2.76, "dimensions_of_bonding": 3, "is_polar": true, "nearest_neighbours_Å": {"Cr–O": 1.99, "Ac–O": 2.57, "Ba–O": 2.63}, "neighbours": {"Ba": "9 O (1 at 2.63, 4 at 2.78 and 4 at 2.82 Å)", "Cr": "6 O (4 at 1.99, 1 at 2.06 and 1 at 2.10 Å) [CrO₆ octahedron, angles 86 to 94°]", "Ac": "9 O (1 at 2.57, 4 at 2.63 and 4 at 2.82 Å)", "O1": "1 Cr at 2.06 Å, 1 Ba at 2.63 Å and 4 Ac at 2.82 Å", "O2": "1 Cr at 2.10 Å, 1 Ac at 2.57 Å and 4 Ba at 2.82 Å", "O3": "2 Cr at 1.99 Å (173° apart), 2 Ac at 2.63 Å and 2 Ba at 2.78 Å"}, "shortest_distances_of_other_pairs_Å": {"Ba–Cr": 3.35, "Cr–Ac": 3.36, "Ba–Ac": 3.67, "Ba–Ba": 3.97, "Cr–Cr": 3.97, "Ac–Ac": 3.97}, "lowest_mixture_of_other_formulas": [{"formula": "AcCrO3", "space_group": "Pnma", "share_of_atoms": 0.714, "formation_energy_eV_per_atom": -3.197, "structure_is_by_analogy": true}, {"formula": "BaO", "space_group": "Fm-3m", "share_of_atoms": 0.286, "formation_energy_eV_per_atom": -2.833, "structure_is_from": "the Materials Project"}], "energy_above_that_mixture_meV_per_atom": -11}, "structure": {"cell": {"a": 3.97, "c": 13.023}, "sites": [["Ba", "2a", 0, 0, 0], ["Cr", "2a", 0, 0, 0.3598], ["Ac", "2a", 0, 0, 0.7182], ["O", "2a", 0, 0, 0.2016], ["O", "2a", 0, 0, 0.5209], ["O", "4b", 0, 0.5, 0.3501]], "relaxed_in": "r²SCAN+U (U = 1 eV on Cr)", "before_relaxation": {"source": "a calculated one from the Alexandria database", "space_group": "I4mm", "cell": {"a": 4.026, "c": 13.112}, "sites": [["Ba", "2a", 0, 0, 0], ["Cr", "2a", 0, 0, 0.3596], ["Ac", "2a", 0, 0, 0.718], ["O", "2a", 0, 0, 0.1999], ["O", "2a", 0, 0, 0.5217], ["O", "4b", 0, 0.5, 0.3476]]}}, "notes_on_the_results": {"notes": ["Through its 9 O, Ba shares faces with 4 Ba, 4 Cr and 1 Ac, edges with 4 Ac, and corners with 4 Ba, 1 Cr and 4 Ac. Through its 6 O, Cr shares faces with 4 Ba and 4 Ac, and corners with 1 Ba, 4 Cr (Cr–O–Cr 173°) and 1 Ac. Through its 9 O, Ac shares faces with 1 Ba, 4 Cr and 4 Ac, edges with 4 Ba, and corners with 4 Ba, 1 Cr and 4 Ac.", "The relaxed crystal is itself among the listed phases, one from Alexandria.", "Occupations of the d shells' natural orbitals, out of 1 for each spin, with U = 1 eV on Cr: Cr, majority 0.98 × 3, 0.32, 0.30 and minority 0.24, 0.23, 0.11, 0.10 × 2."]}, "run_times": {"relaxation_and_ground_state": ["The learned potential PET-OMat, first guess at the structure, which DFT may not use (7 atoms): 7 s on 4 vCPUs (AMD EPYC).", "r²SCAN+U single point, 9 runs: from 11 s (7 atoms, 75 k-points, light settings) to 54 s (7 atoms, 400 k-points, spin-polarised) on 4 vCPUs (Intel Xeon), summing to 4.0 min.", "r²SCAN+U single point (14 atoms, 200 k-points, spin-polarised): 30 s on 16 vCPUs (Intel Xeon).", "r²SCAN+U relaxation (7 atoms, 100 k-points, spin-polarised, 8 steps): 2.4 min on 4 vCPUs (Intel Xeon).", "r²SCAN+U relaxation (14 atoms, 48 k-points, spin-polarised, 7 steps): 2.5 min on 16 vCPUs (Intel Xeon).", "r²SCAN+U single point with band energies, 2 runs (14 atoms, 200 k-points, spin-polarised): 50 s (bands at 9 k-points) and 52 s (bands at 59 k-points) on 16 vCPUs (Intel Xeon).", "r²SCAN+U single point with band energies (14 atoms, 36 k-points, bands at 10 k-points, spin-polarised): 59 s on 4 vCPUs (Intel Xeon).", "r²SCAN+U+SOC single point with band energies (14 atoms, 36 k-points, bands at 10 k-points): 77 s on 16 vCPUs (Intel Xeon).", "Together these used 2.1 vCPU-hours."]}}